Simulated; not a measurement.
{"material": "amorphous SiO₂/largely crystalline HfO₂ with an oxide layer of 50% Mo and 50% Zr", "family": "dipole layers between amorphous silica and largely crystalline hafnia", "design": {"dopant": "Zr", "codopant": "Mo", "share": 50}, "added_cations_1e14_per_cm2": {"Mo": 3.63, "Zr": 3.63}, "method": "Learned potentials made this structure. NEP89 quenched the two films, and PET-MAD relaxed them, and then, with every mass set to 25 u, melted the middle of the stack at 5000 K, held it at 3200 K for 4.5 ps, cooled it to 1400 K in 9 ps and then to 100 K, and relaxed it. r²SCAN at 500 eV (PAW, Γ point, dipole correction) then relaxed it for up to 12 steps, towards 0.12 eV/Å. Atoms tagged 0 stayed where the potentials put them, and those tagged 2 moved as one body. The undoped stacks' and crystalline oxides' values were calculated beforehand in the DFT code, with the same PAW files. A threshold shift is the vacuum step of a blank, which is the same stack with a layer of HfO₂, less this stack's.", "check_against_measurements": "This method missed its check: for six elements, differences between mean shifts were 0.32 V off, where 0.25 was allowed and predicting no change gives 0.44. That supports a large change's direction, and not its size. The other quantities are unchecked. No measured shift was compared for Mo. No measured shift was compared for Zr.", "limits": "There is no silicon channel, gate metal or fixed charge, and the layer was put at the interface by hand. The potentials have no explicit long-range electrostatics. PET-MAD's energies favour large dipoles more than r²SCAN's do, so it probably exaggerates differences between layers. The slab's free faces can set its gap. The melt's height is fixed by an assumed volume for each oxide, which the added thickness mostly repeats.", "note": "This is one small glass. Its step scatters from glass to glass by 0.6 to 1.2 V, depending on the layer, so only the mean of many is a prediction. A state's shares are as the DFT code divides it among the atoms, and another division would give other shares.", "zero_of_the_shifts": "The blank only adds HfO₂ to HfO₂, which should shift nothing, yet its vacuum step lies 0.26 ± 0.05 V from that of the stack with no layer, for an unknown cause. So the zero of these shifts is unsure by about that much, and those from the blank were mostly more negative than the measured ones. This layer's mean shift is negative from the blank and positive from the stack with no layer, so the calculation doesn't show which way it moves a threshold.", "threshold_shift_of_all_cells_V": {"mean": -0.153, "standard_error": 0.071, "cells": 123, "mean_from_the_stack_with_no_layer": 0.115}, "r2SCAN": {"vacuum_step_hafnia_less_silica_eV": -1.533, "slab_gap_eV": 2.579, "highest_filled_state_shares": {"Si": 0.0, "O": 0.95, "Hf": 0.05, "Zr": 0.0, "Mo": 0.0}, "lowest_empty_state_shares": {"Si": 0.01, "O": 0.38, "Hf": 0.02, "Zr": 0.01, "Mo": 0.58}, "threshold_shift_V": -0.068, "largest_force_left_eV_per_angstrom": 0.264, "dopants": {"Mo": {"effective_coordination_number": 4.03, "oxygen_bond_angstrom": 1.801, "share_of_its_oxygens_on_Si": 0.12, "share_of_its_oxygens_on_Hf": 0.38}, "Zr": {"effective_coordination_number": 5.47, "oxygen_bond_angstrom": 2.082, "share_of_its_oxygens_on_Si": 0.27, "share_of_its_oxygens_on_Hf": 0.55}}, "Si_O_Si_bridges": 44, "oxygens_on_one_Si": 8, "O_O_bonds": 0}, "structure_from_the_learned_potentials": {"cell_angstrom": [10.5, 10.5, 30.0], "elements": "Si Si Si Si O Si O O O O O O O O Si O Si O O O O Si Si O Si O Si Si O Si O Si O O Si O O Si Si O Si O O O Si O Si O O O O O O O O Si O O O Si O O O O O O Si O O O Si O O O O Hf Hf Hf O O Hf O Hf O Hf O O Hf O O Hf Hf O O Hf Hf O O Hf Hf O O O O Hf O O Hf O Hf O O Hf O O O O O O O Hf O O O O Hf Hf O O O O O Hf Hf O O O O O O O O Hf Hf O O O O Zr Mo Mo O O Zr O O O Zr Zr O O O O Mo Mo O O O O O O O", "tags": "1011010101001010100110011001000000101001000111001101111100101101010111101222222221111221111221211111112211122121212122121112112122111222121222221111111111111111111111111111", "positions_angstrom": [[5.967, 8.258, 12.969], [0.029, 0.477, 6.28], [4.793, 1.348, 10.891], [2.172, 2.256, 10.015], [0.359, 4.674, 5.64], [10.068, 3.509, 10.83], [9.82, 3.483, 7.662], [8.228, 0.46, 12.397], [0.684, 6.24, 7.85], [7.021, 8.758, 11.82], [0.181, 1.954, 5.628], [3.672, 9.9, 7.932], [10.154, 7.267, 10.104], [10.15, 7.222, 5.651], [4.47, 3.892, 9.563], [7.643, 7.976, 5.729], [10.338, 5.982, 9.21], [6.54, 6.491, 7.527], [8.519, 3.264, 5.36], [5.3, 0.203, 9.835], [1.7, 7.79, 11.563], [5.299, 6.483, 8.539], [2.772, 0.63, 7.33], [4.185, 7.515, 16.572], [8.369, 9.647, 11.484], [7.267, 3.893, 7.582], [9.726, 9.904, 8.8], [6.792, 5.922, 14.638], [4.418, 3.445, 8.031], [9.18, 8.419, 6.156], [9.658, 9.838, 5.48], [4.358, 3.107, 6.46], [4.987, 6.878, 5.449], [2.139, 1.494, 8.558], [8.8, 3.776, 13.777], [1.559, 10.446, 6.488], [2.327, 9.417, 13.336], [0.732, 6.16, 6.22], [6.57, 6.749, 5.939], [5.162, 8.014, 9.157], [3.713, 6.039, 6.111], [9.44, 8.628, 7.775], [3.912, 6.239, 7.715], [5.329, 2.813, 10.421], [4.374, 9.433, 9.345], [4.428, 8.162, 12.489], [8.556, 4.02, 8.537], [9.779, 0.637, 7.724], [5.339, 1.054, 12.377], [5.756, 4.642, 15.02], [2.232, 6.563, 5.718], [0.679, 2.329, 10.654], [5.238, 5.331, 9.688], [9.775, 8.948, 11.958], [8.703, 3.223, 9.946], [0.386, 8.434, 10.883], [7.074, 5.351, 5.289], [8.817, 5.601, 8.86], [7.614, 2.695, 13.91], [9.993, 3.36, 6.051], [0.342, 4.796, 10.199], [3.171, 1.415, 10.976], [3.708, 4.437, 5.763], [0.551, 9.61, 9.722], [3.584, 1.677, 6.372], [6.756, 6.976, 15.846], [7.146, 3.866, 5.957], [2.894, 3.741, 9.97], [3.306, 9.329, 10.556], [8.502, 9.994, 9.888], [2.975, 8.719, 12.033], [5.812, 2.971, 5.727], [0.751, 8.148, 20.66], [0.787, 6.677, 24.658], [7.791, 6.677, 24.651], [4.29, 0.058, 23.181], [6.04, 2.722, 24.281], [7.79, 0.06, 23.182], [6.04, 4.193, 22.889], [9.542, 6.722, 22.696], [9.539, 2.722, 24.288], [4.303, 0.327, 21.051], [4.357, 9.63, 19.351], [9.492, 3.086, 18.966], [2.976, 1.064, 17.067], [6.041, 6.721, 22.696], [9.54, 4.193, 22.897], [4.386, 4.284, 19.457], [4.364, 8.111, 20.805], [6.089, 5.564, 19.069], [7.733, 9.691, 19.11], [7.79, 5.308, 23.178], [7.786, 3.87, 24.709], [2.604, 8.518, 19.027], [0.79, 5.31, 23.184], [7.754, 4.252, 19.408], [6.087, 0.372, 19.172], [7.879, 8.103, 20.434], [0.592, 4.322, 19.237], [2.478, 1.934, 20.68], [6.024, 3.106, 19.228], [4.403, 10.135, 17.237], [2.536, 1.473, 22.699], [2.539, 9.446, 22.897], [9.509, 1.686, 20.571], [0.848, 0.379, 20.976], [2.653, 0.667, 19.098], [0.788, 0.06, 23.184], [6.042, 1.47, 22.698], [6.079, 6.97, 20.482], [2.536, 6.724, 22.7], [2.498, 3.477, 19.165], [4.29, 5.309, 23.18], [5.916, 8.343, 18.769], [4.292, 6.675, 24.654], [7.558, 9.59, 17.125], [9.539, 9.444, 22.892], [4.291, 3.868, 24.707], [4.27, 5.575, 21.046], [6.041, 9.442, 22.892], [6.054, 1.7, 20.668], [7.805, 0.336, 21.036], [7.743, 5.596, 21.065], [0.789, 1.428, 24.659], [9.376, 5.577, 19.16], [9.571, 6.971, 20.555], [2.54, 2.722, 24.284], [9.529, 0.24, 19.099], [7.788, 9.119, 24.709], [0.787, 9.12, 24.709], [1.011, 6.027, 17.795], [0.911, 5.6, 20.85], [2.604, 7.066, 20.53], [2.538, 7.972, 24.285], [4.29, 9.117, 24.708], [0.79, 3.87, 24.711], [1.41, 10.164, 17.14], [7.79, 1.427, 24.658], [2.578, 0.835, 15.171], [4.289, 1.426, 24.653], [2.54, 4.195, 22.895], [9.539, 1.473, 22.702], [6.04, 7.971, 24.281], [9.539, 7.971, 24.282], [3.295, 6.008, 18.791], [8.172, 5.219, 14.154], [0.112, 0.77, 14.554], [5.962, 1.515, 15.513], [6.776, 0.885, 13.627], [10.266, 7.36, 16.863], [5.901, 3.178, 16.136], [1.498, 2.62, 16.687], [6.282, 6.724, 13.34], [1.312, 9.687, 15.054], [9.942, 3.434, 14.904], [7.274, 3.571, 17.097], [3.064, 5.079, 16.076], [0.89, 9.725, 19.208], [5.967, 8.728, 16.465], [7.837, 2.872, 20.896], [9.184, 6.159, 16.458], [9.844, 8.201, 18.497], [6.143, 9.318, 14.265], [0.958, 2.355, 14.976], [2.824, 6.464, 16.983], [1.936, 3.042, 13.792], [9.987, 8.639, 15.643], [4.265, 2.873, 20.944], [9.572, 3.741, 12.349], [4.447, 2.992, 17.155], [0.686, 2.917, 20.815], [1.592, 7.561, 15.97]]}, "structure_after_r2SCAN": {"cell_angstrom": [10.5, 10.5, 30.0], "elements": "Si Si Si Si O Si O O O O O O O O Si O Si O O O O Si Si O Si O Si Si O Si O Si O O Si O O Si Si O Si O O O Si O Si O O O O O O O O Si O O O Si O O O O O O Si O O O Si O O O O Hf Hf Hf O O Hf O Hf O Hf O O Hf O O Hf Hf O O Hf Hf O O Hf Hf O O O O Hf O O Hf O Hf O O Hf O O O O O O O Hf O O O O Hf Hf O O O O O Hf Hf O O O O O O O O Hf Hf O O O O Zr Mo Mo O O Zr O O O Zr Zr O O O O Mo Mo O O O O O O O", "tags": "1011010101001010100110011001000000101001000111001101111100101101010111101222222221111221111221211111112211122121212122121112112122111222121222221111111111111111111111111111", "positions_angstrom": [[6.152, 8.387, 12.908], [0.029, 0.477, 6.28], [4.876, 1.357, 10.817], [2.22, 2.234, 10.012], [0.359, 4.674, 5.64], [10.111, 3.441, 10.786], [9.82, 3.483, 7.662], [8.361, 0.598, 12.428], [0.684, 6.24, 7.85], [7.112, 8.923, 11.716], [0.181, 1.954, 5.628], [3.672, 9.9, 7.932], [10.263, 7.215, 10.178], [10.15, 7.222, 5.651], [4.484, 3.902, 9.556], [7.643, 7.976, 5.729], [10.35, 5.965, 9.215], [6.54, 6.491, 7.527], [8.519, 3.264, 5.36], [5.381, 0.223, 9.754], [1.793, 7.89, 11.634], [5.299, 6.483, 8.539], [2.772, 0.63, 7.33], [4.974, 7.726, 16.138], [8.479, 9.792, 11.486], [7.267, 3.893, 7.582], [9.726, 9.904, 8.8], [7.394, 6.217, 14.552], [4.418, 3.445, 8.031], [9.18, 8.419, 6.156], [9.658, 9.838, 5.48], [4.358, 3.107, 6.46], [4.987, 6.878, 5.449], [2.139, 1.494, 8.558], [9.132, 3.83, 13.818], [1.559, 10.446, 6.488], [2.678, 9.658, 13.19], [0.732, 6.16, 6.22], [6.57, 6.749, 5.939], [5.232, 8.027, 9.111], [3.713, 6.039, 6.111], [9.44, 8.628, 7.775], [3.912, 6.239, 7.715], [5.387, 2.834, 10.377], [4.463, 9.446, 9.281], [4.614, 8.166, 12.458], [8.556, 4.02, 8.537], [9.779, 0.637, 7.724], [5.475, 1.075, 12.288], [6.325, 5.037, 15.074], [2.232, 6.563, 5.718], [0.725, 2.267, 10.636], [5.236, 5.346, 9.696], [9.849, 9.024, 11.932], [8.717, 3.203, 9.938], [0.466, 8.449, 10.891], [7.074, 5.351, 5.289], [8.817, 5.601, 8.86], [7.814, 2.871, 14.138], [9.993, 3.36, 6.051], [0.357, 4.738, 10.152], [3.256, 1.387, 10.929], [3.708, 4.437, 5.763], [0.578, 9.574, 9.678], [3.584, 1.677, 6.372], [7.637, 7.294, 15.699], [7.146, 3.866, 5.957], [2.921, 3.728, 9.992], [3.417, 9.3, 10.489], [8.554, 10.128, 9.894], [3.158, 8.75, 11.976], [5.812, 2.971, 5.727], [1.63, 8.547, 20.408], [1.692, 7.099, 24.393], [8.696, 7.099, 24.386], [5.195, 0.48, 22.915], [6.944, 3.145, 24.016], [8.695, 0.482, 22.917], [6.945, 4.615, 22.623], [10.447, 7.144, 22.43], [10.444, 3.144, 24.022], [5.168, 0.754, 20.795], [5.193, 10.042, 19.118], [10.35, 3.478, 18.729], [3.921, 1.415, 16.66], [6.946, 7.143, 22.43], [10.446, 4.616, 22.632], [5.295, 4.647, 19.152], [5.24, 8.52, 20.559], [7.005, 5.955, 18.804], [8.623, 10.092, 18.813], [8.695, 5.73, 22.913], [8.691, 4.292, 24.443], [3.478, 8.899, 18.798], [1.695, 5.732, 22.918], [8.654, 4.657, 19.247], [6.95, 0.74, 18.914], [8.731, 8.512, 20.156], [1.463, 4.702, 19.041], [3.38, 2.329, 20.389], [6.979, 3.506, 18.993], [5.188, 10.357, 17.007], [3.442, 1.896, 22.433], [3.444, 9.868, 22.632], [10.398, 2.074, 20.307], [1.766, 0.782, 20.684], [3.591, 1.098, 18.765], [1.693, 0.482, 22.919], [6.947, 1.892, 22.433], [6.942, 7.359, 20.227], [3.441, 7.147, 22.435], [3.358, 3.923, 18.97], [5.195, 5.731, 22.914], [6.746, 8.687, 18.502], [5.196, 7.097, 24.389], [8.312, 10.026, 16.835], [10.444, 9.867, 22.627], [5.196, 4.29, 24.441], [5.169, 5.981, 20.755], [6.946, 9.865, 22.626], [6.955, 2.089, 20.403], [8.698, 0.738, 20.754], [8.621, 6.016, 20.826], [1.694, 1.85, 24.394], [10.258, 5.981, 18.949], [10.448, 7.408, 20.31], [3.445, 3.144, 24.019], [10.404, 0.627, 18.823], [8.693, 9.541, 24.443], [1.692, 9.542, 24.444], [1.863, 6.376, 17.648], [1.807, 6.008, 20.621], [3.495, 7.447, 20.267], [3.444, 8.395, 24.02], [5.195, 9.539, 24.443], [1.695, 4.292, 24.446], [2.263, 10.487, 16.94], [8.695, 1.85, 24.392], [3.14, 1.154, 14.888], [5.194, 1.848, 24.388], [3.445, 4.617, 22.63], [10.444, 1.896, 22.436], [6.945, 8.393, 24.016], [10.444, 8.394, 24.016], [4.212, 6.395, 18.468], [8.647, 5.362, 14.002], [0.61, 1.008, 14.545], [5.819, 1.772, 15.298], [6.843, 1.003, 13.604], [11.021, 7.561, 16.708], [6.536, 3.418, 15.876], [2.251, 2.911, 16.488], [6.664, 6.923, 13.311], [1.868, 9.99, 14.959], [10.335, 3.542, 14.876], [7.99, 3.521, 16.739], [3.705, 5.331, 15.805], [1.773, 10.111, 18.933], [6.736, 8.971, 16.391], [8.744, 3.271, 20.707], [10.035, 6.297, 16.237], [10.651, 8.554, 18.284], [6.397, 9.491, 14.166], [1.476, 2.606, 14.882], [3.618, 6.749, 16.691], [2.265, 3.329, 13.584], [10.632, 8.824, 15.51], [5.175, 3.271, 20.647], [9.682, 3.598, 12.328], [5.214, 3.373, 17.124], [1.56, 3.301, 20.585], [2.306, 7.861, 15.8]]}, "run_times": ["melt and quench of 2 cells with the learned potential PET-MAD, 64 runs (172 atoms): 2,144 to 6,633 s each on 4 vCPUs (AMD EPYC, Intel Xeon).", "r²SCAN relaxation, 127 runs (172 atoms): 118 to 975 s each on 16 vCPUs (AMD EPYC, Intel Xeon).", "HSE06 single point, 4 runs (172 atoms): 532 to 841 s each on 16 vCPUs (AMD EPYC)."]}